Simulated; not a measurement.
{"step": "Ta(CH3)3(NH)Cl2* → Ta(CH3)3Cl2* + NH*", "face": "ε-TaN(10-11)", "about": "Part of a network of reactions for the thermal atomic layer deposition of TaN on itself. The slab was cut from the crystal at rev-vdW-DF2's lattice (a = 5.210, c = 2.913 Å), and is 9.2 Å thick, with its lowest 58% of atoms held and N outermost. In rev-vdW-DF2 it had the lowest surface energy of 12 endings with the film's own formula, of 4 low-index faces that aren't polar, each in its smallest cell. In rev-vdW-DF2's tests of this slab with Cl, CO and an adatom, a finer k-mesh than the energies' moved an energy of adsorption by up to 0.02 eV (0.7%), a wider cell (where the site was the same) by 0.006 eV (0.3%), and more held layers by 0.03 eV (1.1%), where the percentages are of those energies' mean size. Vibrations are taken on a rigid slab, so by the reduced mass the stretch of a bond to one of its N, other than H's, can be a quarter or more too low. The film is taken to be this form of the crystal, though it may grow in another, or be amorphous.", "method": "Plane-wave PAW DFT in our DFT code. rev-vdW-DF2 made the structures and vibrations, from starts that learned potentials proposed, and r²SCAN+rVV10, optB88-vdW and RPBE are single points on those structures. optB88-vdW is close kin to rev-vdW-DF2, so their agreement shows little, and RPBE has no dispersion, so it binds large fragments too weakly. A star marks what is adsorbed. Each fragment is alone in its cell on a clean face, where a film that grows is crowded and rough. Energies are electronic, with no zero-point energy unless they say so. The slab is Ta48N48, with its lowest 56 atoms held, in a cell of 1.12 nm² by 27.5 Å, with a dipole correction. Its k-mesh is 2×2 shifted for structures and 3×3 shifted for energies, which are extrapolated from a Gaussian smearing of 0.2 eV. Each energy had a search for lower electronic states. rev-vdW-DF2's also tested for a magnet, and the other methods have spin only where it found one. Wavenumbers are with the slab held still, so by the reduced mass the stretch of a bond to one of its atoms is too low, by up to about half where that atom is much the lighter. Reactants and products are each at their lowest found, and apart, from runs that aren't among those timed here. For a metal complex that any cycle doses, a whole silane, H2, O2, O3 and N2O, that is only among the forms in which it lands from the gas. Atoms count as bonded within 1.22 times the sum of their covalent radii plus 0.1 Å, and hollows of different stacking aren't told apart.", "search": "The learned potential PET-MAD began 36 scans and 80 guesses with the bonds half made, and refined the lowest. Another learned potential climbed from 32 copies of the lowest tops. DFT tried 4 of the lowest paths, and a lower one may exist. Moves between sites and conformers are taken to be faster than the step. One calculator jumped between all these structures, which is the likely cause of any warning on its trajectory's energy.", "known_errors": ["Against 15 barriers of small molecules on Ru, Rh, Ir and NiAl, derived from measurements (three are those of functionals that match molecular beams, one of them RPBE), the mean absolute error was 0.41 eV (46% of the mean size) in rev-vdW-DF2, 0.50 (55%) in r²SCAN+rVV10, 0.35 (39%) in optB88-vdW and 0.16 (18%) in RPBE. On average rev-vdW-DF2 put the 7 from the gas 0.56 eV (77%) too low, the 5 splittings on the surface 0.29 eV (31%) too low and the 3 recombinations 0.28 eV (22%) too high. In rev-vdW-DF2, 29 differences between them of over 0.2 eV (0.87 on average) were 58% off, and 86% had the right sign. So rev-vdW-DF2 missed our pass mark (0.2 eV and 25%, with differences under 50% off and 85% right in sign). RPBE met it. Trends between faces are barely tested. No measured case had a halogen, a precursor or a large ligand, or was on Mo or a silicide.", "In all 26 whole reactions that were checked against tabulated enthalpies (of metal halides, carbonyls and RuO₄), all four methods put the way from the gaseous precursor to the film too far uphill, by a mean 1.6 to 1.9 eV a molecule (47% to 57% of the mean size). Their spread doesn't show this error, and how it's shared among the steps is unknown.", "A random 162 steps were searched again on PET-MAD alone, about three times as hard and from another seed. In rev-vdW-DF2 its top was over 0.1 eV lower (about 14% of a typical barrier) in 24, and that much higher in 11. Only 10 of the lower ones were converged saddles that lead to the products, and those were at most 0.5 eV lower.", "As a test of the program alone, VASP made r²SCAN+rVV10 single points on the same structures for 1099 steps of smaller fragments without spin. Its barriers differed from our DFT code's by a mean 0.004 eV (0.6% of their mean size), and by at most 0.03."], "outcome": "On the lowest proposed path DFT found no saddle, and its products relaxed straight back to the reactants. The path may rise further, so the barrier is a lower bound for it. The top is no stationary point: DFT relaxed it with its reacting coordinates held where PET-MAD's path was highest, and with springs on any other bond within the adsorbate that was about to part.", "top_above_the_reactants_eV": {"rev-vdW-DF2": 1.93, "r²SCAN+rVV10": 2.05, "optB88-vdW": 1.89, "RPBE": 1.85, "range": "0.20 eV, 10% of their mean size (0.16 eV without RPBE)"}, "reaction_energy_eV": {"rev-vdW-DF2": -1.14, "r²SCAN+rVV10": -1.11, "optB88-vdW": -1.17, "RPBE": -1.29, "range": "0.18 eV, 15% of their mean size (0.06 eV without RPBE)", "signs": "agree"}, "rates": {"about": "By transition-state theory, at kT/h over the highest in free energy of the top and the two sides, with no tunnelling, diffusion or count of equivalent paths. Where two fragments meet, a constant is per site, and is to be multiplied by both coverages. The adsorbate's atoms vibrate harmonically on a rigid slab, with imaginary modes and those under 50 cm⁻¹ raised to that, which understates the entropy of what is loosely bound.", "°C": [200, 300, 400], "forward": {"rev-vdW-DF2_zero_point_change_to_the_top_eV": -0.07, "rev-vdW-DF2_prefactor_over_the_top_at_300_°C_per_s": "7.8e+12", "log10_rate_constant_per_s": {"rev-vdW-DF2": [-7.0, -3.5, -1.0], "r²SCAN+rVV10": [-8.3, -4.5, -1.9], "optB88-vdW": [-6.6, -3.1, -0.7], "RPBE": [-6.2, -2.8, -0.4], "range": [2.1, 1.7, 1.5], "range_without_RPBE": [1.7, 1.4, 1.2]}}, "backward": {"rev-vdW-DF2_zero_point_change_to_the_top_eV": -0.01, "rev-vdW-DF2_prefactor_over_the_top_at_300_°C_per_s": "4.6e+12", "log10_rate_constant_per_s": {"rev-vdW-DF2": [-19.9, -14.2, -10.2], "r²SCAN+rVV10": [-20.9, -15.0, -10.9], "optB88-vdW": [-19.8, -14.1, -10.1], "RPBE": [-20.7, -14.9, -10.8], "range": [1.1, 0.9, 0.8], "range_without_RPBE": [1.1, 0.9, 0.8]}}}, "in_rev-vdW-DF2": {"apart": {"Ta(CH3)3(NH)Cl2*": "Ta to 4 Ta; C to 1 Ta (×2); H to 1 Ta (×2); Cl to 1 Ta; N to 2 Ta", "Ta(CH3)3Cl2*": "Ta to 1 N and 4 Ta; C to 1 Ta; H to 1 Ta; Cl to 1 Ta (×2)", "NH*": "N to 3 Ta"}, "along_the_path": {"before": {"eV_against_the_top_on_the_structures_mesh": -1.93, "parting_Ta1–N16_Å": 2.05, "bonded": "Ta to 4 Ta; C to 1 Ta (×2); H to 1 Ta (×2); Cl to 1 Ta; N to 2 Ta"}, "top": {"eV_against_the_top_on_the_structures_mesh": 0.0, "parting_Ta1–N16_Å": 3.97, "bonded": "Ta to 2 Ta; C to 1 Ta; H to 1 Ta; Cl to 2 Ta; N to 3 Ta"}}, "at_the_top": {"bonds_to_the_slab_Å": {"Ta1–Ta(s)": [2.99, 3.33], "C6–Ta(s)": [2.34], "H7–Ta(s)": [2.19], "Cl14–Ta(s)": [2.52, 2.84], "N16–Ta(s)": [2.04, 2.07, 2.33]}, "own_bonds_Å": {"Ta1–C2": 2.19, "Ta1–C6": 2.35, "Ta1–C10": 2.16, "Ta1–Cl14": 2.62, "Ta1–Cl15": 2.36}, "bader_charge_e": -1.69, "bader_charges_e": {"Ta1": 1.84, "C2": -0.39, "C6": -0.6, "C10": -0.46, "Cl14": -0.61, "Cl15": -0.56, "N16": -1.39}, "work_function_eV": {"clean": 4.28, "with_it": 4.54}, "d_band_centre_of_the_bonded_atoms_when_clean_eV": 0.92, "largest_move_of_a_slab_atom_Å": 0.2, "wavenumbers_cm-1": "28 49 67 76 96 123 132 151 161 188 201 242 254 266 290 311 315 336 347 362 423 461 510 534 555 588 591 632 638 663 684 744 1153 1167 1199 1314 1356 1372 1387 1390 1403 2652 2875 2901 2909 2969 2986 2989 3003 3023 3358", "structure_Å": "Ta1 0.00 0.00 2.04; C2 -0.80 1.05 3.79; H3 -1.78 1.48 3.50; H4 -0.16 1.88 4.13; H5 -0.96 0.36 4.63; C6 0.83 -2.18 1.74; H7 1.86 -2.56 1.48; H8 0.91 -2.22 2.84; H9 0.11 -2.97 1.48; C10 -1.69 -1.25 2.53; H11 -1.50 -1.74 3.50; H12 -1.91 -2.03 1.79; H13 -2.59 -0.62 2.65; Cl14 0.10 2.55 1.44; Cl15 2.13 0.24 3.02; N16 2.80 2.23 0.33; H17 2.90 1.98 1.32; Ta(s) -0.77 0.90 -0.70; Ta(s) 1.41 -1.67 -0.47; Ta(s) 1.41 3.56 -0.46; Ta(s) 2.74 0.88 -1.20; Ta(s) 4.41 3.46 -0.83"}}, "run_times": ["a search for a fragment's poses with the learned potential PET-MAD (113 atoms): 1,268 s on 16 vCPUs (Intel Xeon).", "a search for a step's saddles with the learned potential PET-MAD (113 atoms): 4,848 s on 16 vCPUs (Intel Xeon).", "rev-vdW-DF2 search for a saddle and its ends in our DFT code, with the learned potential PET-MAD choosing the steps, 2 runs (113 atoms): 2,421 to 2,631 s each on 16 vCPUs (AMD EPYC, Intel Xeon).", "rev-vdW-DF2 relaxation of a slab in our DFT code (96 atoms): 72 s on 16 vCPUs (AMD EPYC).", "rev-vdW-DF2 single point on a slab in our DFT code, with a search for lower electronic states, 2 runs (96 atoms): 88 to 674 s each on 16 vCPUs (AMD EPYC, Intel Xeon).", "r²SCAN+rVV10 single point on a slab in our DFT code, with a search for lower electronic states, 2 runs (96 to 113 atoms): 280 to 746 s each on 16 vCPUs (AMD EPYC, Intel Xeon).", "optB88-vdW single point on a slab in our DFT code, with a search for lower electronic states, 2 runs (96 to 113 atoms): 127 to 141 s each on 16 vCPUs (AMD EPYC, Intel Xeon).", "RPBE single point on a slab in our DFT code, with a search for lower electronic states, 2 runs (96 to 113 atoms): 103 to 158 s each on 16 vCPUs (Intel Xeon).", "searches for saddles and their ends with a learned potential, and not DFT (113 atoms): 50 s on one shared H100.", "a run of our DFT code that needed more memory (113 atoms): 557 s on 16 vCPUs (AMD EPYC).", "rev-vdW-DF2 single point on a slab in our DFT code, with a search for lower electronic states (113 atoms): 410 s on 32 vCPUs (AMD EPYC).", "rev-vdW-DF2 force constants of an adsorbate by finite differences in our DFT code, 3 runs (113 atoms): 1,019 to 2,324 s each on 16 vCPUs (AMD EPYC, Intel Xeon)."]}